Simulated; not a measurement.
{"formula": "Ni2Pt", "space_group": "P-1", "property": "orbital make-up of the electronic states", "method": {"name": "r²SCAN, with Löwdin's projections of the states", "program": "our DFT code", "known_error": "In our tests on 61 crystals, our DFT code and VASP agreed within 0.05 eV on a centre and 1 point on a share nine times in ten, but another choice of orbitals often changes a share by 10 to 60% of itself, and typically moves a centre by 0.1 eV, or by 0.3 for an early metal's d and 0.7 for a metal's p."}, "notes": ["Our DFT code projects the states on free atoms' orbitals, made orthogonal by Löwdin's method, and our own script averages over energy, so counts and shares are approximate.", "A shell's centre is the mean energy of the middle 80% of its filled states, over all its element's atoms, and its marks are the means around their 10% and 90% points. Its count includes its share of the bonds, so a formally empty shell has one too.", "Energies are from the Fermi level, and states are counted down to −12 eV. A shell may have gaps between its marks, so its centre is a mean and needn't be a level. Weight in a distant band can pull a mark far out, and the centre too.", "Densities of states are of both spins, and are converged to about 5%, except beside narrow peaks and in dips. Those at the Fermi level are averaged over about 0.1 eV, so beside a steep edge they take in its tail.", "The rest of the states lies in shells that aren't named, such as most elements' outer s, or in no orbital, as between the atoms. Most metals' empty p shells aren't projected on, so their neighbours' counts and shares take in part of that weight.", "These states are calculated without spin–orbit coupling, which would split Pt 5d.", "The remaining notes are on the crystal's structure and ground state.", "r²SCAN can give a metal moments that are too large, or that the real one lacks, and can choose the wrong order."], "values": {"filled_shells": {"Ni 3d": {"electrons_per_atom": 8.8, "centre_eV": -2.22, "lower_mark_eV": -4.4, "upper_mark_eV": -0.7}, "Pt 5d": {"electrons_per_atom": 9.0, "centre_eV": -3.93, "lower_mark_eV": -6.1, "upper_mark_eV": -1.0}}, "states_at_the_fermi_level_per_eV_per_atom": 1.16, "mean_states_per_eV_per_atom_in_ranges_from_the_fermi_level": {"−1.5 to 0 eV": 1.61, "−0.3 to 0 eV": 0.95, "0 to 0.3 eV": 1.3, "0 to 1.5 eV": 0.66}, "shares_at_the_fermi_level_percent": {"Ni 3d": 76, "Pt 5d": 17, "the rest": 7}, "states_at_the_fermi_level_per_eV_per_atom_of_its_element": {"Ni 3d": 1.33, "Pt 5d": 0.59}}, "structure": {"cell": {"a": 4.492, "b": 5.178, "c": 6.873, "alpha": 78.66, "beta": 77.57, "gamma": 73.13}, "sites": [["Ni", "2i", 0.2405, 0.0777, 0.4209], ["Ni", "2i", 0.2427, 0.9166, 0.0868], ["Ni", "2i", 0.2472, 0.5872, 0.4207], ["Ni", "2i", 0.2504, 0.7503, 0.7389], ["Pt", "2i", 0.2554, 0.404, 0.0954], ["Pt", "2i", 0.261, 0.2386, 0.7402]], "relaxed_in": "r²SCAN", "starting_structure": "a calculated one from the Alexandria database"}, "ground_state": {"method": "r²SCAN", "program": "our DFT code", "energy_above_hull_meV_per_atom": 27, "magnetic_order": "ferromagnetic"}, "notes_on_the_results": {"notes": ["Within 1.5 eV of the Fermi level the density of states, per eV and atom and averaged over about 0.1 eV, is highest (2.40) at −1.40 eV. Within 1.5 eV of the Fermi level it is lowest (0.28) at +1.45 eV.", "The remaining notes are on the crystal's structure and ground state.", "Another structure of this formula, one from Alexandria in space group Cmcm, lies 20 meV per atom below the crystal."]}, "run_times": {"this_property": ["Our DFT code, r²SCAN single point with density of states (12 atoms, 378 k-points, 2,240-point k-mesh for the density of states, spin-polarised): 9.2 min on 16 vCPUs (Intel Xeon)."]}}